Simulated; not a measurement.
{"formula": "ZrGeO4", "space_group": "I4_1/a", "property": "point defect", "of": {"defect": "interstitial Ge"}, "method": {"name": "r²SCAN supercell at one k-point, searched from several starting structures in PBEsol, corrected for its size, and set against HSE06's band edges", "program": "VASP 6.6.1, with our DFT code for the band edges and the permittivity, and pydefect 0.10.1 for the correction", "known_error": "This sort of defect wasn't checked systematically, but donors' levels deeper than 0.1 eV were 0.4 eV from measured ones on average, and anion vacancies' 0.6 eV; formation energies were 0.5 eV off for Schottky and Frenkel pairs, nearly all in halides, and a like calculation of neutral oxygen vacancies was 0.8 eV off."}, "notes": ["Charges from +4 to 0 were calculated, in a supercell of 96 atoms whose images lie 9.7 Å apart. There, at one mean-value k-point, away from Γ, VASP relaxed 19 defect structures with PBEsol, and then, with r²SCAN, the best at each charge that the defect held. A relaxation stops, often at its first step in the second functional, once it is predicted to gain under 4 meV more in the first or 8 meV in the second, and that gain is counted. One that runs out of steps may have up to 50 meV left. The size correction (after Kumagai and Oba) uses a static permittivity of 14.5 to 18.4 by axis.", "The remaining notes are on the crystal's structure and ground state.", "The gap in r²SCAN is typically 20 to 30% too narrow, by our tests."], "caution": "Some of these results are doubtful; see the notes after them.", "values": {"host_band_gap_eV": 5.78, "stable_charges": [4, 2, 0], "further_charges_may_be_stable": true, "transition_levels": [{"charges": "+4/+2", "above_valence_band_eV": 3.68, "below_conduction_band_eV": 2.1}, {"charges": "+2/0", "above_valence_band_eV": 3.98, "below_conduction_band_eV": 1.8}], "formation_energy_with_fermi_level_at_valence_band_top_eV": {"+4": -7.84, "+3": -3.48, "+2": -0.47, "+1": 4.16, "0": 7.48}, "formation_energy_with_fermi_level_in_mid_gap_eV": 3.72, "growth_for_these_energies": {"favours_the_defect": "most", "chemical_potentials_from_elements_at_0_K_eV": {"Ge": 0.0}, "in_equilibrium_with": ["elemental Ge"]}, "opposite_growth": {"chemical_potentials_from_elements_at_0_K_eV": {"Ge": -3.38}, "in_equilibrium_with": ["O₂ gas at 1000 K and 1 bar", "solid ZrO₂ from the Materials Project"], "adds_to_formation_energy_eV": 3.38}}, "structure": {"origin_choice": 2, "cell": {"a": 4.872, "c": 10.595}, "sites": [["Zr", "4a", 0, 0.25, 0.125], ["Ge", "4b", 0, 0.25, 0.625], ["O", "16f", 0.172, 0.0166, 0.2935]], "relaxed_in": "r²SCAN", "starting_structure": "a measured one from the Crystallography Open Database"}, "ground_state": {"method": "r²SCAN", "program": "our DFT code", "energy_above_hull_meV_per_atom": 0, "magnetic_order": "none"}, "notes_on_the_results": {"notes": ["Aligned by the mean electrostatic potential, HSE06's valence-band top lies 0.79 eV below r²SCAN's, and its conduction-band bottom 0.38 eV above r²SCAN's, whose gap is 4.60 eV with the supercell's settings. Unless it is said below, a deep level stays put while those edges move, so its depth changes by that edge's shift.", "The level (+4/+2) takes more than one electron at once (negative U), and there the charge +3 lies 0.67 eV higher. The level (+2/0) takes more than one electron at once (negative U), and there the charge +1 lies 0.65 eV higher.", "At a charge of +2, it has 5 O at 1.83 to 2.17 Å, and one Ge atom has moved 0.7 Å away from it. At a charge of +4, it has 6 O at 1.83 to 1.91 Å, and one Ge atom has moved 0.7 Å away from it. At a charge of 0, it has 2 O at 1.80 to 1.95 Å, and one O atom has moved 0.8 Å away from it.", "No run was made at a negative charge, since the search stops where PBEsol shows no level of the defect's own for more electrons, so such a state isn't ruled out.", "O₂ is taken as no richer than at 1000 K and 1 bar, and all else is at 0 K. With the Fermi level less than 1.96 eV above the valence-band top its energy is below zero, so it would form until it had pushed the Fermi level back.", "The size correction reaches 2.1 eV, so the energy at a charge of +4 is less sure. Only its likeliest places were calculated, so a lower one may have been missed. Only the nearest neighbours are listed, so longer bonds may be left out. HSE06 often makes so wide a gap too narrow, by a few tenths of an eV or, in the widest, by over 2 eV, so levels may lie further from one edge or both than is given, and one just inside the true gap may be missed. The edges' error also passes into the formation energies of charged states, and of those with a shallow or localised carrier."]}, "run_times": {"this_property": ["Our DFT code, r²SCAN single point (12 atoms, 75 k-points): 4 s on 4 vCPUs (Intel Xeon).", "Our DFT code, HSE06 single point with band energies (12 atoms, 4×4×4 k-mesh, bands at 4 k-points): 38 s on 16 vCPUs (AMD EPYC).", "Our DFT code, r²SCAN single point with band energies (12 atoms, 147 k-points, bands at 4 k-points): 8 s on 4 vCPUs (AMD EPYC).", "Our DFT code, r²SCAN DFPT Γ-point phonons, permittivity and Born charges with their ground state (12 atoms, 75 k-points, further k-points of its own for the field's response): 14 s on 16 vCPUs (AMD EPYC).", "pydefect, finite-size charge corrections, 18 runs: 2 to 3 s each on 4 vCPUs (AMD EPYC), summing to 38 s.", "Its runs, timed or not, include those on the perfect crystal, and any on an element, but not those behind its hull of competing phases."]}}